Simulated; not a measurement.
{"material": "amorphous SiO₂/largely crystalline HfO₂ with an oxide layer of 50% Gd and 50% La, at 10.9×10¹⁴ cations/cm²", "family": "thinner and thicker dipole layers between amorphous silica and largely crystalline hafnia", "design": {"dopant": "Gd", "codopant": "La", "share": 50, "cations": 12}, "added_cations_1e14_per_cm2": {"Gd": 5.44, "La": 5.44}, "method": "Learned potentials made this structure. NEP89 quenched the two films, and PET-MAD relaxed them, and then, with every mass set to 25 u, melted the middle of the stack at 5000 K, held it at 3200 K for 4.5 ps, cooled it to 1400 K in 9 ps and then to 100 K, and relaxed it. r²SCAN in VASP at 420 eV (PAW, Γ point, dipole correction) then relaxed it for up to 12 steps, towards 0.12 eV/Å. Atoms tagged 0 stayed where the potentials put them, and those tagged 2 moved as one body. A threshold shift is the vacuum step of a blank, which is the same stack with a layer of HfO₂, less this stack's. The learned potential is poor for open 4f shells, so it melted Y in place of Gd, and only the DFT relaxation tells the two apart. There Gd is trivalent, with its 4f electrons held in the core, so their levels are left out of the gap. Our DFT code has no PAW file of Eu, Gd or Yb with 4f in the core, so VASP calculated these cells. The undoped ones are our DFT code's. The blank's layer has as many cations as this one. What HSE06 adds to the blank is taken from a blank with eight. No cell was tested for whether bonds still join the silica to the hafnia.", "check_against_measurements": "At this dose the method failed its check. With La, Al and Y, mean shifts from the blank were 0.37 V off, where predicting no shift gives 0.29, though the three came out in the measured order. From the stack with no layer, which wasn't the check's zero, they were 0.20 V off. The measured values were interpolated or scaled from other doses, and the other elements and quantities are unchecked at this one. Measured with Gd alone, in other stacks: about −0.35 V from a cap of unknown dose, though +0.11 V without the gate's silicon overlayer (Caraveo-Frescas et al., Applied Physics Letters, 2012). Measured with La alone, in other stacks: −55 mV for each 10¹⁴/cm² (Suarez-Segovia et al., IEEE Electron Device Letters), and −0.35 V from a cap of unknown dose (Sato et al., VLSI Symposium 2008).", "limits": "There is no silicon channel, gate metal or fixed charge, and the layer was put at the interface by hand. The potentials have no explicit long-range electrostatics. PET-MAD's energies favour large dipoles more than r²SCAN's do, so it probably exaggerates differences between layers. The slab's free faces can set its gap. The melt's height is fixed by an assumed volume for each oxide, which the added thickness mostly repeats.", "note": "This is one small glass. Its step scatters from glass to glass by 0.6 to 1.2 V, depending on the layer, so only the mean of many is a prediction. A state's shares are of its weight inside VASP's PAW spheres, and another division would give other shares.", "zero_of_the_shifts": "The blank only adds HfO₂ to HfO₂, which should shift nothing, yet its vacuum step lies 0.41 ± 0.05 V from that of the stack with no layer, for an unknown cause. So the zero of these shifts is unsure by about that much, and those from the blank were mostly more negative than the measured ones.", "threshold_shift_of_all_cells_V": {"mean": -0.717, "standard_error": 0.077, "cells": 127, "mean_from_the_stack_with_no_layer": -0.307}, "r2SCAN": {"vacuum_step_hafnia_less_silica_eV": -1.163, "slab_gap_eV": 3.721, "highest_filled_state_shares": {"Si": 0.0, "O": 0.81, "Hf": 0.01, "La": 0.07, "Gd": 0.11}, "lowest_empty_state_shares": {"Si": 0.0, "O": 0.15, "Hf": 0.85, "La": 0.0, "Gd": 0.0}, "threshold_shift_V": -0.202, "largest_force_left_eV_per_angstrom": 0.211, "dopants": {"Gd": {"effective_coordination_number": 5.82, "oxygen_bond_angstrom": 2.336, "share_of_its_oxygens_on_Si": 0.26, "share_of_its_oxygens_on_Hf": 0.43}, "La": {"effective_coordination_number": 5.23, "oxygen_bond_angstrom": 2.429, "share_of_its_oxygens_on_Si": 0.35, "share_of_its_oxygens_on_Hf": 0.38}}, "Si_O_Si_bridges": 44, "oxygens_on_one_Si": 8, "O_O_bonds": 0}, "structure_from_the_learned_potentials": {"cell_angstrom": [10.5, 10.5, 31.0], "elements": "Si O O O O Si Si O O O Si O Si O O Si Si O Si Si O O O O O O O Si O O Si O O O O O O O Si O Si Si O O Si O Si O O O O Si O O O O Si O O O Si O O Si O O Si O O Si Si Si O O O O Hf O O Hf Hf O O O O O Hf O O O O O Hf O O O Hf O O O O O O Hf O O Hf Hf Hf O O O O O Hf O O Hf Hf Hf O O Hf O O Hf O O O O Hf Hf O O Hf O Hf O Hf Hf O Hf Hf O O La La O O Gd O O O O O Gd La La Gd O O Gd O O La Gd O O Gd O O O O La", "tags": "111110100100100011010101010011010011110010011010100100100001111001011011112111211211121112121122212211112122121221111112222221212122112222122222111111111111111111111111111111", "positions_angstrom": [[9.283, 4.278, 11.735], [7.778, 7.206, 13.573], [4.698, 7.668, 12.206], [3.187, 9.283, 11.091], [8.378, 4.481, 13.014], [1.683, 9.349, 6.0], [9.229, 6.739, 9.767], [3.358, 4.165, 8.596], [4.925, 0.256, 5.758], [8.776, 7.801, 10.952], [9.61, 0.079, 6.184], [5.833, 0.377, 8.224], [3.474, 2.198, 11.492], [0.012, 7.313, 8.876], [5.95, 8.423, 5.428], [5.747, 9.278, 8.494], [8.284, 1.78, 10.096], [2.748, 3.574, 11.813], [7.364, 8.308, 6.272], [6.14, 1.202, 12.256], [2.105, 6.207, 7.844], [0.325, 4.242, 12.393], [8.967, 1.576, 6.006], [6.982, 1.485, 13.553], [4.511, 8.769, 7.549], [5.574, 8.876, 10.019], [7.072, 8.589, 7.856], [4.584, 9.181, 5.955], [9.258, 0.56, 10.585], [2.462, 1.053, 12.077], [1.116, 0.447, 8.305], [4.856, 2.213, 12.264], [8.209, 4.13, 6.697], [3.106, 8.949, 5.277], [10.324, 7.634, 13.346], [2.442, 6.033, 12.419], [6.847, 1.455, 10.787], [5.463, 10.196, 12.264], [8.014, 2.541, 6.928], [8.266, 6.064, 8.597], [8.844, 7.971, 12.63], [0.682, 6.831, 7.472], [0.907, 7.991, 6.394], [0.623, 9.754, 12.011], [4.758, 9.059, 11.394], [1.533, 2.036, 8.29], [9.754, 0.174, 12.113], [8.243, 2.182, 8.5], [1.453, 5.1, 10.148], [2.145, 10.183, 7.312], [6.48, 2.259, 6.521], [1.927, 10.244, 11.244], [10.131, 0.107, 7.742], [10.202, 5.732, 6.816], [8.931, 3.064, 10.794], [7.892, 6.78, 6.103], [8.597, 5.654, 7.047], [3.987, 2.076, 7.33], [8.492, 9.428, 5.865], [9.497, 5.508, 10.743], [1.685, 4.755, 11.708], [3.794, 6.173, 10.181], [8.675, 9.606, 12.784], [5.31, 1.259, 6.962], [0.48, 10.253, 5.306], [3.614, 1.929, 9.914], [3.064, 2.584, 8.528], [1.381, 10.475, 9.776], [4.832, 5.239, 12.747], [2.675, 5.5, 9.163], [4.016, 6.247, 11.819], [0.549, 8.324, 14.736], [3.652, 2.5, 21.858], [7.112, 5.391, 22.086], [1.876, 9.255, 23.909], [2.49, 2.093, 16.745], [8.731, 3.608, 17.138], [5.251, 0.022, 19.91], [8.874, 9.255, 23.908], [3.479, 9.44, 19.888], [1.808, 6.698, 21.386], [3.626, 8.929, 25.722], [3.857, 7.883, 21.191], [2.071, 7.708, 14.884], [3.574, 0.014, 22.003], [1.872, 1.283, 23.708], [10.478, 3.993, 20.43], [0.164, 5.394, 22.08], [3.492, 5.401, 21.948], [5.375, 4.004, 23.908], [7.129, 0.427, 22.073], [8.876, 4.007, 23.911], [5.465, 6.808, 21.62], [5.703, 2.93, 20.599], [3.625, 1.236, 25.662], [0.124, 6.488, 25.672], [3.627, 10.368, 24.191], [1.833, 0.193, 19.957], [7.125, 6.487, 25.667], [1.876, 4.007, 23.906], [0.006, 7.894, 21.587], [9.924, 2.769, 15.681], [7.465, 2.112, 16.724], [5.283, 1.171, 21.569], [0.128, 3.677, 25.721], [7.155, 7.832, 21.157], [5.375, 7.783, 25.298], [0.124, 10.37, 24.192], [7.141, 4.344, 20.184], [7.124, 3.678, 25.723], [0.168, 2.537, 21.828], [0.124, 8.931, 25.721], [8.873, 1.284, 23.711], [8.466, 2.994, 20.788], [3.847, 3.946, 20.446], [9.755, 8.329, 18.794], [1.403, 5.544, 19.782], [8.973, 1.265, 21.612], [8.836, 6.741, 21.631], [8.874, 7.784, 25.298], [8.876, 6.535, 23.714], [3.626, 6.487, 25.67], [5.374, 2.532, 25.297], [5.373, 1.282, 23.711], [0.125, 1.237, 25.664], [1.9, 1.499, 21.568], [7.123, 8.928, 25.722], [9.059, 0.13, 19.979], [5.373, 6.53, 23.714], [7.462, 9.58, 16.484], [8.875, 2.532, 25.297], [1.874, 7.784, 25.302], [0.081, 5.177, 17.071], [3.881, 9.04, 18.018], [0.126, 5.122, 24.199], [5.376, 9.254, 23.906], [3.626, 5.121, 24.196], [7.126, 1.236, 25.668], [0.178, 9.392, 20.203], [7.126, 5.119, 24.196], [1.874, 6.535, 23.717], [1.875, 2.532, 25.294], [7.126, 10.37, 24.194], [3.625, 3.678, 25.722], [5.042, 4.228, 15.645], [4.93, 2.139, 16.683], [7.316, 9.275, 18.849], [4.021, 3.802, 18.451], [1.948, 3.092, 20.112], [5.25, 5.643, 17.575], [0.5, 9.917, 14.963], [1.805, 8.104, 19.777], [8.087, 5.139, 15.804], [4.083, 0.522, 15.264], [2.953, 5.983, 17.056], [3.342, 5.601, 14.896], [1.599, 1.669, 14.753], [8.53, 0.798, 15.098], [7.725, 7.501, 16.014], [10.13, 7.56, 15.881], [5.509, 6.857, 15.433], [0.874, 6.996, 17.851], [1.847, 4.128, 14.87], [10.104, 3.22, 18.627], [10.243, 5.14, 14.745], [1.809, 3.825, 17.706], [9.998, 1.369, 13.122], [7.046, 4.293, 18.243], [6.558, 5.136, 14.126], [0.178, 0.044, 22.057], [5.341, 5.558, 20.055], [6.734, 7.282, 17.957], [8.924, 5.492, 20.106], [4.111, 8.924, 15.784]]}, "structure_after_r2SCAN": {"cell_angstrom": [10.5, 10.5, 31.0], "elements": "Si O O O O Si Si O O O Si O Si O O Si Si O Si Si O O O O O O O Si O O Si O O O O O O O Si O Si Si O O Si O Si O O O O Si O O O O Si O O O Si O O Si O O Si O O Si Si Si O O O O Hf O O Hf Hf O O O O O Hf O O O O O Hf O O O Hf O O O O O O Hf O O Hf Hf Hf O O O O O Hf O O Hf Hf Hf O O Hf O O Hf O O O O Hf Hf O O Hf O Hf O Hf Hf O Hf Hf O O La La O O Gd O O O O O Gd La La Gd O O Gd O O La Gd O O Gd O O O O La", "tags": "111110100100100011010101010011010011110010011010100100100001111001011011112111211211121112121122212211112122121221111112222221212122112222122222111111111111111111111111111111", "positions_angstrom": [[9.29, 4.225, 11.66], [7.698, 7.078, 13.499], [4.652, 7.69, 12.219], [3.177, 9.305, 11.071], [8.301, 4.354, 12.883], [1.683, 9.349, 6.0], [9.222, 6.733, 9.755], [3.358, 4.165, 8.596], [4.925, 0.256, 5.758], [8.703, 7.771, 10.911], [9.61, 0.079, 6.184], [5.833, 0.377, 8.224], [3.42, 2.196, 11.487], [0.012, 7.313, 8.876], [5.95, 8.423, 5.428], [5.747, 9.278, 8.494], [8.306, 1.752, 10.083], [2.696, 3.57, 11.8], [7.364, 8.308, 6.272], [6.108, 1.248, 12.236], [2.105, 6.207, 7.844], [0.301, 4.25, 12.372], [8.967, 1.576, 6.006], [6.901, 1.548, 13.564], [4.511, 8.769, 7.549], [5.558, 8.845, 10.008], [7.072, 8.589, 7.856], [4.584, 9.181, 5.955], [9.174, 0.447, 10.558], [2.402, 1.048, 12.06], [1.116, 0.447, 8.305], [4.806, 2.229, 12.251], [8.209, 4.13, 6.697], [3.106, 8.949, 5.277], [10.262, 7.523, 13.232], [2.401, 6.046, 12.378], [6.858, 1.569, 10.806], [5.476, 10.225, 12.198], [8.014, 2.541, 6.928], [8.266, 6.064, 8.597], [8.76, 7.874, 12.585], [0.682, 6.831, 7.472], [0.907, 7.991, 6.394], [0.59, 9.706, 12.007], [4.745, 9.067, 11.38], [1.533, 2.036, 8.29], [9.681, 0.077, 12.088], [8.243, 2.182, 8.5], [1.436, 5.085, 10.115], [2.145, 10.183, 7.312], [6.48, 2.259, 6.521], [1.885, 10.222, 11.237], [10.131, 0.107, 7.742], [10.202, 5.732, 6.816], [9.123, 2.984, 10.702], [7.892, 6.78, 6.103], [8.597, 5.654, 7.047], [3.987, 2.076, 7.33], [8.492, 9.428, 5.865], [9.484, 5.489, 10.713], [1.65, 4.762, 11.678], [3.768, 6.23, 10.148], [8.6, 9.515, 12.767], [5.31, 1.259, 6.962], [0.48, 10.253, 5.306], [3.595, 1.916, 9.914], [3.064, 2.584, 8.528], [1.337, 10.461, 9.774], [4.777, 5.197, 12.613], [2.675, 5.5, 9.163], [3.977, 6.278, 11.781], [0.437, 8.187, 14.649], [3.387, 2.299, 21.692], [6.85, 5.207, 21.919], [1.603, 9.079, 23.716], [2.311, 1.812, 16.689], [8.525, 3.428, 17.066], [4.982, -0.135, 19.744], [8.601, 9.079, 23.715], [3.223, 9.261, 19.747], [1.532, 6.515, 21.23], [3.353, 8.753, 25.529], [3.646, 7.716, 21.021], [1.979, 7.652, 14.84], [3.304, -0.169, 21.824], [1.598, 1.107, 23.515], [10.231, 3.812, 20.285], [-0.105, 5.221, 21.917], [3.23, 5.226, 21.785], [5.102, 3.828, 23.715], [6.86, 0.244, 21.895], [8.603, 3.831, 23.718], [5.211, 6.621, 21.45], [5.452, 2.746, 20.484], [3.351, 1.06, 25.469], [-0.149, 6.312, 25.48], [3.353, 10.192, 23.998], [1.572, 0.015, 19.778], [6.852, 6.311, 25.474], [1.603, 3.831, 23.714], [-0.301, 7.706, 21.362], [9.734, 2.59, 15.647], [7.287, 1.908, 16.66], [5.017, 0.99, 21.401], [-0.146, 3.501, 25.528], [6.893, 7.638, 20.991], [5.102, 7.607, 25.105], [-0.149, 10.194, 24.0], [6.886, 4.137, 20.06], [6.85, 3.501, 25.53], [-0.101, 2.336, 21.651], [-0.149, 8.755, 25.528], [8.6, 1.107, 23.518], [8.205, 2.796, 20.637], [3.596, 3.753, 20.311], [9.551, 8.213, 18.547], [1.162, 5.368, 19.654], [8.708, 1.071, 21.435], [8.564, 6.55, 21.453], [8.601, 7.607, 25.106], [8.603, 6.358, 23.521], [3.353, 6.311, 25.477], [5.101, 2.356, 25.104], [5.099, 1.106, 23.519], [-0.149, 1.061, 25.471], [1.631, 1.316, 21.383], [6.85, 8.752, 25.529], [8.782, -0.065, 19.814], [5.1, 6.354, 23.521], [7.008, 9.398, 16.312], [8.602, 2.356, 25.104], [1.601, 7.608, 25.109], [-0.178, 5.013, 17.027], [3.677, 8.804, 17.908], [-0.148, 4.946, 24.006], [5.103, 9.078, 23.713], [3.353, 4.945, 24.004], [6.852, 1.06, 25.476], [-0.084, 9.22, 20.004], [6.852, 4.943, 24.003], [1.6, 6.358, 23.524], [1.602, 2.356, 25.101], [6.853, 10.194, 24.002], [3.352, 3.502, 25.529], [4.845, 4.016, 15.522], [4.749, 1.973, 16.573], [7.012, 9.15, 18.728], [3.802, 3.576, 18.334], [1.696, 2.924, 19.991], [5.059, 5.478, 17.484], [0.251, 9.769, 14.92], [1.564, 7.937, 19.68], [7.914, 4.93, 15.732], [3.886, 0.371, 15.088], [2.759, 5.785, 16.956], [3.193, 5.45, 14.804], [1.482, 1.42, 14.692], [8.383, 0.635, 15.067], [7.595, 7.316, 15.952], [10.009, 7.356, 15.742], [5.4, 6.618, 15.349], [0.769, 6.844, 17.682], [1.69, 3.932, 14.896], [9.885, 2.995, 18.525], [10.074, 4.947, 14.702], [1.587, 3.604, 17.555], [9.888, 1.291, 13.085], [6.814, 4.079, 18.128], [6.435, 4.859, 14.027], [-0.09, -0.145, 21.873], [5.088, 5.35, 19.915], [6.569, 7.114, 17.899], [8.663, 5.287, 19.954], [4.179, 8.788, 15.68]]}, "run_times": ["melt and quench of 2 cells with the learned potential PET-MAD, 64 runs (174 atoms): 2,532 to 4,941 s each on 4 vCPUs (AMD EPYC, Intel Xeon).", "r²SCAN relaxation in VASP, 127 runs (174 atoms): 2,236 to 8,205 s each on 16 vCPUs (AMD EPYC, Intel Xeon).", "HSE06 single point in VASP, 4 runs (174 atoms): 1,864 to 2,504 s each on 16 vCPUs (AMD EPYC, Intel Xeon)."]}